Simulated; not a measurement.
{"material": "amorphous SiO₂/largely crystalline HfO₂ with an oxide layer of 75% Ba and 25% B", "family": "dipole layers between amorphous silica and largely crystalline hafnia", "design": {"dopant": "B", "codopant": "Ba", "share": 75}, "added_cations_1e14_per_cm2": {"B": 1.81, "Ba": 5.44}, "method": "Learned potentials made this structure. NEP89 quenched the two films, and PET-MAD relaxed them, and then, with every mass set to 25 u, melted the middle of the stack at 5000 K, held it at 3200 K for 4.5 ps, cooled it to 1400 K in 9 ps and then to 100 K, and relaxed it. r²SCAN at 500 eV (PAW, Γ point, dipole correction) then relaxed it for up to 12 steps, towards 0.12 eV/Å. Atoms tagged 0 stayed where the potentials put them, and those tagged 2 moved as one body. The undoped stacks' and crystalline oxides' values were calculated beforehand in the DFT code, with the same PAW files. A threshold shift is the vacuum step of a blank, which is the same stack with a layer of HfO₂, less this stack's.", "check_against_measurements": "This method missed its check: for six elements, differences between mean shifts were 0.32 V off, where 0.25 was allowed and predicting no change gives 0.44. That supports a large change's direction, and not its size. The other quantities are unchecked. No measured shift was compared for B. No measured shift was compared for Ba.", "limits": "There is no silicon channel, gate metal or fixed charge, and the layer was put at the interface by hand. The potentials have no explicit long-range electrostatics. PET-MAD's energies favour large dipoles more than r²SCAN's do, so it probably exaggerates differences between layers. The slab's free faces can set its gap. The melt's height is fixed by an assumed volume for each oxide, which the added thickness mostly repeats.", "note": "This is one small glass. Its step scatters from glass to glass by 0.6 to 1.2 V, depending on the layer, so only the mean of many is a prediction. A state's shares are as the DFT code divides it among the atoms, and another division would give other shares.", "zero_of_the_shifts": "The blank only adds HfO₂ to HfO₂, which should shift nothing, yet its vacuum step lies 0.26 ± 0.05 V from that of the stack with no layer, for an unknown cause. So the zero of these shifts is unsure by about that much, and those from the blank were mostly more negative than the measured ones.", "threshold_shift_of_all_cells_V": {"mean": -1.201, "standard_error": 0.093, "cells": 127, "mean_from_the_stack_with_no_layer": -0.94}, "r2SCAN": {"vacuum_step_hafnia_less_silica_eV": 1.26, "slab_gap_eV": 2.788, "highest_filled_state_shares": {"Si": 0.0, "O": 0.95, "Hf": 0.05, "B": 0.0, "Ba": 0.0}, "lowest_empty_state_shares": {"Si": 0.32, "O": 0.67, "Hf": 0.0, "B": 0.0, "Ba": 0.02}, "threshold_shift_V": -2.5, "largest_force_left_eV_per_angstrom": 0.107, "dopants": {"B": {"effective_coordination_number": 2.97, "oxygen_bond_angstrom": 1.372, "share_of_its_oxygens_on_Si": 0.0, "share_of_its_oxygens_on_Hf": 1.0}, "Ba": {"effective_coordination_number": 5.4, "oxygen_bond_angstrom": 2.717, "share_of_its_oxygens_on_Si": 0.54, "share_of_its_oxygens_on_Hf": 0.54}}, "Si_O_Si_bridges": 43, "oxygens_on_one_Si": 9, "O_O_bonds": 0}, "structure_from_the_learned_potentials": {"cell_angstrom": [10.5, 10.5, 29.0], "elements": "Si Si O O O O Si Si O Si Si Si O O Si O O O O O Si Si Si O Si Si O O Si Si O Si O O O O O Si Si O O O O O O O O O O O Si O Si O O O Si O O O Si O O O O O O O O Si Si O O O O O Hf Hf Hf O O O Hf O O O O O Hf O Hf O Hf O O O O Hf O O Hf O Hf Hf Hf O O Hf Hf O Hf O O O O O Hf O O O O O Hf Hf Hf O Hf O Hf O O O O O O Hf O O O O O Hf O Hf B O Ba O Ba O B O O Ba Ba Ba O O Ba O O", "tags": "11101110100010000010101010011111000100001110011001001010010111100110010111211111121212222121212112221222111211222212111221212112221111222222112111111111111111111", "positions_angstrom": [[1.606, 1.129, 11.652], [8.166, 1.052, 9.026], [2.18, 5.786, 9.389], [2.651, 1.291, 7.033], [2.777, 6.697, 12.232], [9.595, 6.999, 15.424], [4.012, 7.771, 12.061], [8.625, 1.405, 5.924], [9.001, 2.574, 15.562], [2.862, 2.906, 6.964], [1.826, 6.92, 8.316], [10.411, 3.842, 5.874], [5.311, 6.879, 11.606], [6.499, 3.457, 7.197], [7.624, 4.631, 7.241], [4.256, 3.054, 6.042], [7.015, 5.874, 6.417], [8.949, 10.359, 5.501], [6.52, 4.259, 18.15], [7.37, 8.236, 5.375], [10.333, 9.995, 10.843], [3.783, 0.12, 7.071], [3.501, 4.824, 9.48], [3.461, 9.398, 6.04], [8.342, 5.922, 15.308], [7.291, 8.768, 8.582], [8.755, 1.414, 7.567], [0.982, 4.911, 12.062], [0.087, 3.601, 11.782], [7.904, 4.001, 10.125], [10.152, 2.915, 13.19], [6.104, 6.323, 10.292], [2.096, 7.242, 5.17], [6.136, 8.044, 7.692], [7.091, 1.838, 5.438], [3.1, 4.436, 13.658], [9.135, 4.276, 6.787], [0.604, 6.722, 5.658], [6.324, 7.329, 6.228], [3.176, 3.6, 8.422], [2.841, 1.178, 12.59], [9.356, 0.404, 9.935], [7.577, 2.412, 9.762], [7.843, 4.937, 8.805], [9.776, 2.42, 5.292], [7.07, 7.617, 9.831], [1.614, 8.376, 9.004], [1.421, 3.504, 6.457], [3.222, 7.095, 7.493], [9.326, 4.002, 10.865], [3.409, 7.758, 6.015], [8.639, 8.682, 7.622], [8.749, 3.142, 14.067], [4.869, 7.239, 5.506], [3.598, 8.765, 10.805], [10.0, 7.893, 5.393], [8.78, 8.806, 5.974], [1.628, 0.021, 10.281], [7.026, 10.352, 8.829], [6.85, 4.959, 10.978], [2.594, 5.051, 12.298], [6.872, 6.376, 14.869], [3.462, 4.37, 11.047], [5.224, 0.85, 6.846], [3.758, 9.966, 8.532], [1.043, 2.515, 11.022], [4.94, 5.642, 9.301], [0.204, 5.249, 5.037], [0.657, 6.54, 7.275], [2.711, 9.386, 9.626], [5.748, 2.313, 6.325], [10.144, 8.498, 11.118], [6.502, 5.752, 20.323], [6.527, 2.456, 20.293], [7.866, 2.563, 23.958], [2.035, 7.726, 18.319], [0.435, 6.803, 17.134], [8.322, 3.157, 17.465], [9.746, 8.413, 19.784], [0.823, 9.583, 20.356], [4.919, 8.012, 18.986], [2.616, 6.068, 23.951], [3.107, 7.259, 19.858], [10.307, 2.566, 23.9], [7.454, 2.538, 13.348], [7.868, 6.062, 23.953], [2.609, 9.567, 23.955], [10.261, 7.818, 21.944], [9.012, 7.815, 23.53], [8.53, 5.123, 16.737], [6.425, 9.563, 22.43], [0.92, 2.657, 20.271], [9.013, 0.812, 23.532], [1.393, 6.088, 20.387], [7.538, 4.31, 22.141], [3.682, 9.983, 16.557], [10.286, 8.793, 17.817], [3.759, 0.814, 23.53], [5.011, 0.813, 21.946], [7.541, 0.81, 22.144], [5.209, 4.18, 19.764], [5.012, 7.812, 21.944], [3.759, 7.816, 23.527], [3.762, 4.315, 23.532], [0.09, 0.936, 19.645], [9.792, 6.491, 18.983], [4.609, 2.041, 15.331], [1.176, 6.068, 22.424], [1.822, 9.544, 17.05], [7.793, 7.957, 19.4], [6.426, 6.062, 22.429], [7.54, 7.814, 22.142], [5.011, 4.313, 21.947], [10.263, 0.814, 21.945], [1.706, 7.747, 15.89], [10.308, 6.067, 23.898], [7.727, 5.864, 18.764], [1.89, 0.621, 18.57], [3.709, 2.844, 19.966], [2.289, 7.818, 22.136], [2.291, 0.817, 22.139], [8.829, 10.339, 19.764], [6.425, 2.56, 22.43], [5.303, 0.712, 16.571], [1.173, 9.567, 22.425], [9.688, 1.79, 18.104], [6.955, 0.703, 19.385], [10.304, 9.567, 23.9], [1.176, 2.566, 22.427], [2.614, 2.567, 23.956], [8.675, 4.781, 14.135], [0.902, 10.468, 15.611], [3.88, 5.568, 19.321], [7.052, 1.598, 17.476], [5.05, 9.563, 23.898], [9.013, 4.311, 23.528], [5.056, 2.563, 23.904], [5.058, 6.067, 23.904], [7.861, 9.563, 23.963], [2.29, 4.316, 22.141], [7.018, 7.248, 17.387], [0.394, 4.553, 19.528], [10.262, 4.312, 21.942], [3.419, 0.961, 19.914], [7.131, 8.327, 18.228], [0.959, 4.919, 17.655], [5.756, 4.472, 13.566], [8.961, 4.137, 19.163], [8.79, 10.323, 16.106], [4.927, 0.765, 18.683], [4.942, 9.018, 19.868], [3.672, 9.395, 20.319], [4.232, 8.601, 13.37], [2.057, 2.337, 15.141], [0.799, 8.202, 13.609], [4.911, 7.737, 15.978], [6.901, 9.607, 17.859], [6.087, 9.636, 20.357], [5.376, 0.577, 13.141], [6.272, 10.178, 15.228], [0.276, 0.308, 12.212]]}, "structure_after_r2SCAN": {"cell_angstrom": [10.5, 10.5, 29.0], "elements": "Si Si O O O O Si Si O Si Si Si O O Si O O O O O Si Si Si O Si Si O O Si Si O Si O O O O O Si Si O O O O O O O O O O O Si O Si O O O Si O O O Si O O O O O O O O Si Si O O O O O Hf Hf Hf O O O Hf O O O O O Hf O Hf O Hf O O O O Hf O O Hf O Hf Hf Hf O O Hf Hf O Hf O O O O O Hf O O O O O Hf Hf Hf O Hf O Hf O O O O O O Hf O O O O O Hf O Hf B O Ba O Ba O B O O Ba Ba Ba O O Ba O O", "tags": "11101110100010000010101010011111000100001110011001001010010111100110010111211111121212222121212112221222111211222212111221212112221111222222112111111111111111111", "positions_angstrom": [[1.592, 1.179, 11.605], [8.151, 1.073, 9.03], [2.191, 5.784, 9.37], [2.651, 1.291, 7.033], [2.802, 6.712, 12.215], [9.653, 7.113, 15.261], [4.012, 7.8, 12.041], [8.625, 1.405, 5.924], [8.937, 2.676, 15.402], [2.862, 2.906, 6.964], [1.826, 6.92, 8.316], [10.411, 3.842, 5.874], [5.313, 6.933, 11.574], [6.499, 3.457, 7.197], [7.624, 4.631, 7.241], [4.256, 3.054, 6.042], [7.015, 5.874, 6.417], [8.949, 10.359, 5.501], [6.515, 4.428, 17.945], [7.37, 8.236, 5.375], [10.336, 10.036, 10.8], [3.783, 0.12, 7.071], [3.52, 4.832, 9.481], [3.461, 9.398, 6.04], [8.404, 6.037, 15.129], [7.291, 8.768, 8.582], [8.755, 1.414, 7.567], [1.016, 4.943, 11.944], [0.122, 3.634, 11.69], [7.889, 4.012, 10.144], [10.202, 2.95, 13.093], [6.111, 6.331, 10.301], [2.096, 7.242, 5.17], [6.136, 8.044, 7.692], [7.091, 1.838, 5.438], [3.064, 4.45, 13.644], [9.135, 4.276, 6.787], [0.604, 6.722, 5.658], [6.324, 7.329, 6.228], [3.176, 3.6, 8.422], [2.835, 1.216, 12.524], [9.361, 0.461, 9.905], [7.54, 2.425, 9.745], [7.843, 4.937, 8.805], [9.776, 2.42, 5.292], [7.09, 7.62, 9.815], [1.6, 8.389, 8.956], [1.421, 3.504, 6.457], [3.222, 7.095, 7.493], [9.353, 4.021, 10.777], [3.409, 7.758, 6.015], [8.639, 8.682, 7.622], [8.77, 3.244, 13.904], [4.869, 7.239, 5.506], [3.562, 8.766, 10.775], [10.0, 7.893, 5.393], [8.78, 8.806, 5.974], [1.607, 0.039, 10.232], [7.026, 10.352, 8.829], [6.84, 4.971, 10.981], [2.606, 5.075, 12.275], [6.92, 6.465, 14.708], [3.494, 4.379, 11.038], [5.224, 0.85, 6.846], [3.758, 9.966, 8.532], [1.056, 2.54, 10.909], [4.953, 5.654, 9.282], [0.204, 5.249, 5.037], [0.657, 6.54, 7.275], [2.684, 9.394, 9.61], [5.748, 2.313, 6.325], [10.12, 8.539, 11.028], [6.526, 5.914, 20.14], [6.534, 2.626, 20.115], [7.863, 2.729, 23.782], [2.043, 7.878, 18.196], [0.464, 6.926, 17.0], [8.343, 3.299, 17.323], [9.76, 8.567, 19.632], [0.831, 9.745, 20.175], [4.924, 8.17, 18.786], [2.613, 6.234, 23.776], [3.122, 7.417, 19.731], [10.305, 2.732, 23.725], [7.498, 2.665, 13.118], [7.865, 6.228, 23.778], [2.606, 9.733, 23.78], [10.258, 7.985, 21.769], [9.01, 7.981, 23.355], [8.568, 5.243, 16.563], [6.423, 9.729, 22.255], [0.929, 2.817, 20.1], [9.01, 0.978, 23.357], [1.408, 6.245, 20.217], [7.536, 4.476, 21.966], [3.717, 10.127, 16.408], [10.322, 8.928, 17.655], [3.757, 0.98, 23.355], [5.009, 0.979, 21.771], [7.538, 0.977, 21.969], [5.219, 4.349, 19.59], [5.009, 7.978, 21.768], [3.757, 7.982, 23.352], [3.759, 4.481, 23.357], [0.118, 1.099, 19.469], [9.811, 6.637, 18.832], [4.697, 2.168, 15.201], [1.173, 6.234, 22.249], [1.875, 9.659, 16.952], [7.812, 8.119, 19.235], [6.423, 6.228, 22.254], [7.537, 7.98, 21.967], [5.009, 4.479, 21.772], [10.26, 0.98, 21.77], [1.789, 7.84, 15.782], [10.306, 6.233, 23.722], [7.744, 6.019, 18.589], [1.927, 0.773, 18.408], [3.716, 3.016, 19.77], [2.287, 7.984, 21.961], [2.288, 0.983, 21.964], [8.854, 10.508, 19.558], [6.422, 2.726, 22.255], [5.368, 0.811, 16.449], [1.17, 9.734, 22.25], [9.759, 1.958, 17.899], [6.961, 0.856, 19.263], [10.301, 9.734, 23.725], [1.174, 2.732, 22.252], [2.612, 2.733, 23.781], [8.753, 4.882, 13.971], [0.95, 10.529, 15.466], [3.899, 5.741, 19.162], [7.083, 1.738, 17.35], [5.048, 9.729, 23.723], [9.01, 4.477, 23.353], [5.054, 2.729, 23.729], [5.056, 6.233, 23.728], [7.858, 9.729, 23.788], [2.288, 4.482, 21.966], [7.093, 7.428, 17.195], [0.392, 4.708, 19.396], [10.26, 4.478, 21.767], [3.455, 1.132, 19.798], [7.162, 8.49, 18.061], [0.974, 5.042, 17.515], [5.711, 4.423, 13.79], [8.956, 4.294, 19.007], [8.838, 10.46, 16.001], [4.934, 0.917, 18.532], [4.943, 9.164, 19.683], [3.676, 9.545, 20.133], [4.219, 8.674, 13.318], [2.071, 2.427, 15.21], [0.864, 8.383, 13.592], [4.928, 7.833, 15.883], [6.887, 9.768, 17.711], [6.084, 9.786, 20.185], [5.388, 0.63, 13.029], [6.311, 10.276, 15.083], [0.258, 0.366, 12.158]]}, "run_times": ["melt and quench of 2 cells with the learned potential PET-MAD, 64 runs (161 atoms): 2,412 to 5,776 s each on 4 vCPUs (AMD EPYC, Intel Xeon).", "r²SCAN relaxation, 127 runs (161 atoms): 145 to 1,361 s each on 16 vCPUs (AMD EPYC, Intel Xeon).", "HSE06 single point, 4 runs (161 atoms): 415 to 1,049 s each on 16 vCPUs (AMD EPYC, Intel Xeon)."]}